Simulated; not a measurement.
{"material": "amorphous Al₂Sn₂O₇ on monolayer WSe₂", "family": "amorphous insulators on monolayer channels", "design": {"channel": "WSe2", "host": "Sn", "guest": "Al", "share": 0.5, "nitrogen": 0}, "what": "one cell of amorphous Al₂Sn₂O₇", "formula": "Al22Sn22O77", "method": "Quenched from the melt with the learned potential PET-MAD, which also gave the vibrations, and relaxed with its cell in r²SCAN (our DFT code). The gap with vibrations is from one snapshot, so its difference from the gap at rest is noisy. A gap is at Γ. It passes over one filled level for every 20 anions, and up to as many empty ones that are spread over fewer than ten atoms. The optical permittivity is from r²SCAN in VASP.", "check_against_measurements": {"summary": "This method failed its check, against 20 barriers for holes by photoemission on MoS₂ and WS₂ of one or more layers. A change of insulator was 1.31 eV off (root mean square), where 0.5 was allowed and predicting no change gives 1.28. The values were 1.0 eV off, and the worst, one each of TiO₂ and ZnO, 2.5 eV. Three changes of channel on silica were 0.95 eV off, against 0.57. Six conduction edges by internal photoemission were from 0.4 eV too low to 1.4 eV too high. These figures are from before hydrogen was tethered to the anions in the melt. The channel's gap, which the barrier for electrons subtracts, is unchecked, as are the density, the permittivity and the bonds.", "properties": {}}, "caveats": ["By our own rule, a cell is partly crystallised if its cations' strongest Bragg peak is over half a perfect crystal's. Glassy ones have 0.15 to 0.4 of it, and some lie between.", "The hybrid's gaps of these glasses can miss those of real films by about 2 eV either way. Silica's is 9.9 eV against a measured 8.9 (Afanas'ev and Stesmans, 2000)."], "quench_ps": 14.7, "partly_crystallised": false, "density_g_cm3": 4.819, "optical_permittivity_zz": 3.359, "gap_ev": {"r2scan": 2.32, "hse06": 3.4, "dielectric_dependent_pbe0": 4.61, "dielectric_dependent_pbe0_with_vibrations": 4.327}, "cations": {"Al": {"anions_around": 4.636, "median_bond_angstrom": 1.822}, "Sn": {"anions_around": 5.5, "median_bond_angstrom": 2.052}}, "largest_force_left_ev_angstrom": 0.04, "structure_from_learned_potential": {"lattice_angstrom": [[11.536, 0.0, 0.0], [0.0, 11.536, 0.0], [0.0, 0.0, 11.536]], "sites_fractional": [["O", 0.188, 0.4511, 0.8021], ["O", 0.7837, 0.976, 0.657], ["O", 0.9586, 0.5671, 0.8443], ["O", 0.3659, 0.9607, 0.7143], ["O", 0.1325, 0.221, 0.1652], ["O", 0.3275, 0.2181, 0.8203], ["O", 0.3222, 0.5836, 0.9596], ["Sn", 0.5034, 0.7749, 0.2226], ["O", 0.4386, 0.6162, 0.1858], ["O", 0.6495, 0.2933, 0.7797], ["O", 0.7074, 0.0184, 0.1154], ["O", 0.5376, 0.0248, 0.9852], ["O", 0.3445, 0.2046, 0.411], ["O", 0.0971, 0.1619, 0.8099], ["Al", 0.2859, 0.8118, 0.7326], ["O", 0.8546, 0.6026, 0.2609], ["Sn", 0.7164, 0.1289, 0.7261], ["Al", 0.3151, 0.9788, 0.5479], ["O", 0.2436, 0.7651, 0.3303], ["Sn", 0.1379, 0.5942, 0.8961], ["O", 0.7669, 0.4153, 0.9257], ["Sn", 0.5556, 0.506, 0.2802], ["Sn", 0.5074, 0.1742, 0.467], ["Al", 0.3535, 0.5144, 0.1017], ["Sn", 0.7389, 0.4876, 0.5369], ["O", 0.0495, 0.4667, 0.3121], ["Al", 0.5095, 0.9099, 0.7474], ["O", 0.8269, 0.3379, 0.5344], ["O", 0.2914, 0.8226, 0.5745], ["Al", 0.4491, 0.449, 0.5677], ["Al", 0.1316, 0.8795, 0.3383], ["Al", 0.8737, 0.2338, 0.1461], ["O", 0.0449, 0.9949, 0.0005], ["O", 0.5964, 0.475, 0.6321], ["Sn", 0.2023, 0.533, 0.6373], ["O", 0.2898, 0.3968, 0.572], ["Al", 0.2892, 0.3612, 0.8714], ["O", 0.8734, 0.2034, 0.7438], ["O", 0.766, 0.8325, 0.485], ["O", 0.9635, 0.2018, 0.0221], ["Sn", 0.1527, 0.6066, 0.3198], ["O", 0.234, 0.9804, 0.4134], ["Al", 0.7356, 0.8351, 0.7001], ["O", 0.7729, 0.0408, 0.3743], ["O", 0.466, 0.7549, 0.4098], ["Al", 0.0477, 0.0855, 0.1204], ["O", 0.9126, 0.0873, 0.1986], ["O", 0.1181, 0.2153, 0.3929], ["O", 0.9171, 0.1443, 0.516], ["Sn", 0.4391, 0.5978, 0.8168], ["Al", 0.9129, 0.6011, 0.6894], ["O", 0.3031, 0.3593, 0.0241], ["Al", 0.7984, 0.9873, 0.2323], ["Al", 0.6711, 0.3679, 0.0372], ["O", 0.4652, 0.0059, 0.498], ["O", 0.3743, 0.8626, 0.152], ["O", 0.0452, 0.5887, 0.6214], ["O", 0.0706, 0.3261, 0.616], ["Sn", 0.9498, 0.1063, 0.8786], ["O", 0.2717, 0.0358, 0.9595], ["O", 0.0654, 0.4783, 0.0089], ["Al", 0.6494, 0.1357, 0.0236], ["Sn", 0.8726, 0.9807, 0.5072], ["O", 0.2192, 0.6728, 0.7615], ["O", 0.5441, 0.2625, 0.009], ["O", 0.4707, 0.2865, 0.5944], ["O", 0.8281, 0.8355, 0.2441], ["Sn", 0.7629, 0.7024, 0.1427], ["Al", 0.9375, 0.2623, 0.6149], ["O", 0.2385, 0.6018, 0.4727], ["O", 0.6096, 0.2306, 0.3452], ["O", 0.7444, 0.0843, 0.9024], ["O", 0.708, 0.4588, 0.3712], ["O", 0.4249, 0.4095, 0.8154], ["Sn", 0.4855, 0.2498, 0.7625], ["O", 0.8046, 0.4927, 0.7014], ["O", 0.8478, 0.6243, 0.5227], ["Al", 0.3237, 0.7302, 0.4577], ["O", 0.2454, 0.1044, 0.6143], ["Sn", 0.3888, 0.0038, 0.0682], ["O", 0.8435, 0.6114, 0.0202], ["O", 0.4703, 0.4824, 0.4227], ["Sn", 0.2363, 0.0679, 0.7934], ["O", 0.9403, 0.9467, 0.8133], ["O", 0.4252, 0.7758, 0.799], ["O", 0.1742, 0.8996, 0.7946], ["Sn", 0.5865, 0.8741, 0.4582], ["O", 0.4495, 0.4053, 0.1739], ["Sn", 0.684, 0.91, 0.9803], ["O", 0.6388, 0.669, 0.2733], ["O", 0.8503, 0.2975, 0.2893], ["Al", 0.9041, 0.4767, 0.9773], ["O", 0.8379, 0.7301, 0.7522], ["Sn", 0.8836, 0.7312, 0.3841], ["O", 0.6142, 0.7791, 0.0759], ["O", 0.9085, 0.3975, 0.1226], ["O", 0.6829, 0.4638, 0.1557], ["O", 0.8267, 0.8193, 0.9968], ["O", 0.5985, 0.5601, 0.8597], ["O", 0.7347, 0.241, 0.0905], ["O", 0.3866, 0.5728, 0.6498], ["O", 0.5905, 0.8412, 0.627], ["Al", 0.6837, 0.452, 0.7886], ["Al", 0.8914, 0.7089, 0.9061], ["Sn", 0.7698, 0.2162, 0.4174], ["Al", 0.8165, 0.4496, 0.252], ["O", 0.0455, 0.7441, 0.935], ["Al", 0.0573, 0.8902, 0.8926], ["O", 0.5483, 0.0797, 0.7485], ["O", 0.6689, 0.1549, 0.5551], ["Sn", 0.2295, 0.1253, 0.3007], ["O", 0.3712, 0.1473, 0.1689], ["O", 0.6434, 0.8702, 0.8211], ["O", 0.1337, 0.9957, 0.2227], ["Sn", 0.2019, 0.2546, 0.5336], ["Al", 0.415, 0.2802, 0.0974], ["O", 0.2225, 0.5188, 0.1824], ["O", 0.9957, 0.8826, 0.4415], ["Sn", 0.0935, 0.3924, 0.1609], ["O", 0.5901, 0.9129, 0.2934], ["O", 0.0394, 0.7369, 0.3018]]}, "structure_after_r2scan": {"lattice_angstrom": [[11.571, 0.017, 0.118], [0.017, 11.413, 0.234], [0.118, 0.234, 11.582]], "sites_fractional": [["O", 0.1843, 0.447, 0.8045], ["O", 0.7864, 0.9749, 0.6597], ["O", 0.9575, 0.5662, 0.8444], ["O", 0.3673, 0.9586, 0.7062], ["O", 0.1238, 0.2196, 0.1651], ["O", 0.3335, 0.2055, 0.8298], ["O", 0.3231, 0.5864, 0.9579], ["Sn", 0.5121, 0.7827, 0.2278], ["O", 0.4387, 0.6276, 0.1902], ["O", 0.6499, 0.2925, 0.7785], ["O", 0.7057, 0.0174, 0.1136], ["O", 0.5378, 0.0326, 0.9863], ["O", 0.345, 0.2078, 0.4054], ["O", 0.108, 0.1672, 0.8187], ["Al", 0.2855, 0.81, 0.7289], ["O", 0.8576, 0.6011, 0.2598], ["Sn", 0.7189, 0.1281, 0.7266], ["Al", 0.3163, 0.9795, 0.5443], ["O", 0.2456, 0.767, 0.3311], ["Sn", 0.1382, 0.5924, 0.8954], ["O", 0.7682, 0.4132, 0.9285], ["Sn", 0.5546, 0.5061, 0.278], ["Sn", 0.5055, 0.1797, 0.4665], ["Al", 0.3561, 0.534, 0.1039], ["Sn", 0.7381, 0.4876, 0.5365], ["O", 0.0555, 0.465, 0.3149], ["Al", 0.5079, 0.9074, 0.7487], ["O", 0.8279, 0.3385, 0.5338], ["O", 0.2916, 0.8215, 0.5716], ["Al", 0.447, 0.4501, 0.5646], ["Al", 0.133, 0.8798, 0.3411], ["Al", 0.87, 0.2324, 0.1485], ["O", 0.0531, 0.9952, 0.0035], ["O", 0.5915, 0.4786, 0.6244], ["Sn", 0.1997, 0.5302, 0.6382], ["O", 0.2896, 0.3949, 0.5761], ["Al", 0.2816, 0.3488, 0.8717], ["O", 0.8764, 0.2034, 0.7416], ["O", 0.7689, 0.8298, 0.4899], ["O", 0.9582, 0.2011, 0.0225], ["Sn", 0.1571, 0.6065, 0.3204], ["O", 0.2344, 0.9826, 0.4126], ["Al", 0.7324, 0.8333, 0.7014], ["O", 0.7698, 0.0412, 0.3833], ["O", 0.4695, 0.7615, 0.4112], ["Al", 0.0394, 0.0805, 0.1245], ["O", 0.9027, 0.0823, 0.2019], ["O", 0.1205, 0.2222, 0.3885], ["O", 0.9186, 0.1428, 0.5162], ["Sn", 0.4367, 0.5904, 0.811], ["Al", 0.9118, 0.5999, 0.69], ["O", 0.2916, 0.3503, 0.0219], ["Al", 0.7787, 0.9838, 0.2411], ["Al", 0.6678, 0.371, 0.0412], ["O", 0.4671, 0.0076, 0.4923], ["O", 0.384, 0.8836, 0.1778], ["O", 0.0446, 0.5907, 0.6213], ["O", 0.0718, 0.3258, 0.6101], ["Sn", 0.9551, 0.1124, 0.8797], ["O", 0.2865, 0.9863, 0.9418], ["O", 0.0638, 0.4803, 0.0115], ["Al", 0.6483, 0.1391, 0.0258], ["Sn", 0.8758, 0.9777, 0.5086], ["O", 0.2177, 0.6699, 0.758], ["O", 0.5445, 0.2694, 0.0101], ["O", 0.4688, 0.2857, 0.595], ["O", 0.829, 0.8344, 0.2446], ["Sn", 0.767, 0.7048, 0.1423], ["Al", 0.9395, 0.2616, 0.6094], ["O", 0.2397, 0.5993, 0.4723], ["O", 0.611, 0.2332, 0.344], ["O", 0.7431, 0.0863, 0.9026], ["O", 0.7057, 0.4562, 0.373], ["O", 0.4164, 0.4039, 0.8122], ["Sn", 0.487, 0.2477, 0.7626], ["O", 0.8013, 0.4926, 0.701], ["O", 0.8511, 0.6204, 0.5205], ["Al", 0.3254, 0.7303, 0.4573], ["O", 0.2449, 0.105, 0.6112], ["Sn", 0.3869, 0.0087, 0.0648], ["O", 0.8393, 0.6102, 0.0188], ["O", 0.4619, 0.4759, 0.4159], ["Sn", 0.2392, 0.0629, 0.7896], ["O", 0.9447, 0.9541, 0.8189], ["O", 0.4238, 0.7699, 0.7948], ["O", 0.1693, 0.8977, 0.7846], ["Sn", 0.5913, 0.8776, 0.4613], ["O", 0.4475, 0.4153, 0.1628], ["Sn", 0.687, 0.9158, 0.9769], ["O", 0.6408, 0.6674, 0.2745], ["O", 0.85, 0.2958, 0.2906], ["Al", 0.9034, 0.476, 0.9789], ["O", 0.8379, 0.7305, 0.7519], ["Sn", 0.8856, 0.7301, 0.3822], ["O", 0.6169, 0.7837, 0.0785], ["O", 0.9076, 0.3973, 0.1242], ["O", 0.6819, 0.465, 0.1572], ["O", 0.8286, 0.8207, 0.9946], ["O", 0.5928, 0.5491, 0.8611], ["O", 0.7311, 0.2415, 0.0957], ["O", 0.3846, 0.5734, 0.6451], ["O", 0.5913, 0.8411, 0.6297], ["Al", 0.6871, 0.4479, 0.7951], ["Al", 0.8921, 0.7098, 0.9041], ["Sn", 0.7683, 0.2175, 0.4215], ["Al", 0.8138, 0.449, 0.2522], ["O", 0.0452, 0.7421, 0.9344], ["Al", 0.061, 0.8921, 0.8959], ["O", 0.5497, 0.0768, 0.7492], ["O", 0.6661, 0.1592, 0.5587], ["Sn", 0.2275, 0.1273, 0.2973], ["O", 0.3642, 0.1513, 0.1621], ["O", 0.6409, 0.8671, 0.8238], ["O", 0.131, 0.9966, 0.2258], ["Sn", 0.204, 0.2572, 0.5265], ["Al", 0.4112, 0.2887, 0.0922], ["O", 0.2217, 0.5274, 0.178], ["O", 0.9978, 0.8808, 0.4416], ["Sn", 0.0938, 0.3942, 0.1638], ["O", 0.612, 0.9147, 0.2958], ["O", 0.0424, 0.7363, 0.3036]]}, "run_times": ["r²SCAN and HSE06 on the channel in our DFT code, 2 runs (3 to 12 atoms): 24 to 45 s each on 16 vCPUs (AMD EPYC, Intel Xeon).", "melt, quench and vibrations of the glass with PET-MAD, 6 runs (121 atoms): 2,527 to 3,013 s each on 4 vCPUs (AMD EPYC).", "r²SCAN relaxation of the glass in our DFT code, 6 runs (121 atoms): 102 to 208 s each on 16 vCPUs (AMD EPYC, Intel Xeon).", "levels of the glass in our DFT code, once with HSE06 and twice with dielectric-dependent PBE0, 6 runs (121 atoms): 276 to 430 s each on 16 vCPUs (AMD EPYC, Intel Xeon).", "melt and quench of the film with PET-MAD, 16 runs (144 atoms): 839 to 2,381 s each on 4 vCPUs (AMD EPYC, Intel Xeon).", "relaxation of the sheet on the film with PET-MAD and D3, 16 runs (180 atoms): 289 to 838 s each on 4 vCPUs (AMD EPYC, Intel Xeon).", "r²SCAN+rVV10 relaxation of the stack in our DFT code, 16 runs (180 atoms): 81 to 252 s each on 16 vCPUs (AMD EPYC, Intel Xeon)."]}